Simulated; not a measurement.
{"formula": "SrAuIn2", "space_group": "Cmcm", "property": "Mössbauer parameters", "of": {"nucleus": "197Au"}, "method": {"name": "r²SCAN", "program": "dft", "known_error": "Those of linear gold(I) were 11 to 38% too small, and those of square-planar gold(III) up to 1.9 mm/s off, most of all where the measured one is near zero."}, "notes": ["Spin–orbit coupling is left out, which can move the gradients at and beside Au and In. In our tests it moved some heavy elements' by next to nothing, and Bi's in Bi₂Se₃ by over half.", "The line was fitted to shifts from −1.47 to +2.45 mm/s, so one outside that range may be further off."], "structure": {"cell": {"a": 4.692, "b": 11.303, "c": 7.696}, "sites": [["Sr", "4c", 0, 0.0724, 0.25], ["Au", "4c", 0, 0.7875, 0.25], ["In", "8f", 0, 0.3599, 0.0536]], "relaxed_in": "r²SCAN", "starting_structure": "a calculated one from the Alexandria database"}, "values": {"sites": {"Au": {"isomer_shift_mm_per_s": null, "quadrupole_splitting_mm_per_s": -0.71, "Vzz_1e21_V_per_m2": -6.65, "asymmetry": 0.11, "Vzz_axis": "along a"}}}, "ground_state": {"method": "r²SCAN", "program": "dft", "energy_above_hull_meV_per_atom": 5, "magnetic_order": "none"}, "notes_on_the_results": {"notes": ["The parameters are for atoms at rest. Velocities are for the γ ray of 77.3 keV. The splitting has the sign of eQVzz, for the ground level's tabulated quadrupole moment Q of +547 mb (Stone, IAEA, INDC(NDS)-0833, 2021).", "At Au the isomer shift comes out as +3.42 mm/s.", "By Löwdin's projections in the DFT code, Au's d orbitals hold 9.60 electrons, and dxy + dx²−y² − (dxz + dyz)/2 − dz² is 0.00, with z along the axis of Vzz. These counts move charge from anions to cations, so they compare only between sites with like neighbours, and to about 0.03 electron. A positive imbalance makes Vzz more positive, but uneven p orbitals, which aren't counted, often outweigh it.", "The isomer shift is against a source in Pt, from the density at the nucleus by a straight line that is fitted to the measured shifts of 12 sites. It misses those by nearly a fifth of their range, so the shift isn't given as a value."]}, "run_times": {"this_property": ["r²SCAN single point with electric field gradients (8 atoms, 2,160 k-points): 2.3 min on 4 vCPUs (Intel Xeon).", "r²SCAN single point with electric field gradients on a coarser k-mesh as a check (8 atoms, 960 k-points): 49 s on 4 vCPUs (Intel Xeon).", "r²SCAN single point (8 atoms, 540 k-points): 39 s on 4 vCPUs (AMD EPYC).", "Together these used 15 vCPU-minutes."]}}